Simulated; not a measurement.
{"formula": "V3Co", "space_group": "Pm-3n", "property": "pair of antisites", "of": {"defect": "Co and V on each other's sites", "charge": 0}, "method": {"name": "r²SCAN supercell, relaxed in a fixed cell", "program": "dft", "known_error": "It wasn't checked against measurement; in seven tests a larger cell changed it by up to 0.34 eV, and may change it by more where the two atoms aren't neighbours or leave their sites."}, "notes": ["Two nearby atoms of unlike elements, from among Co and V, were exchanged in a supercell of 72 atoms that repeats every 10.3 Å, and all atoms were relaxed in the fixed cell."], "structure": {"cell": {"a": 4.616}, "sites": [["V", "6c", 0.25, 0, 0.5], ["Co", "2a", 0, 0, 0]], "relaxed_in": "r²SCAN", "starting_structure": "a calculated one from the Materials Project"}, "values": {"energy_to_exchange_two_nearby_atoms_eV": 1.11}, "ground_state": {"method": "r²SCAN", "program": "dft", "energy_above_hull_meV_per_atom": 0, "magnetic_order": "none"}, "notes_on_the_results": {"notes": ["The pair is Co–V (2.58 Å), whose exchange takes 1.11 eV.", "The mean distance to the atoms that were nearest to each site goes from 2.58 to 2.60 Å with V on Co's site and from 2.49 to 2.48 Å with Co on V's site.", "The exchanged atoms' moments: Co +0.9 μB, against +0.0 on its own site. Each is counted in a sphere whose size follows the atom's shortest bond, so part of a change can come from that. It has a moment of 1.46 μB.", "A learned potential (PET-OMat) gave DFT its first guess, and found no other low minimum by pushing the atoms around this pair, leaving aside any in which it goes back."]}, "run_times": {"this_property": ["The learned potential PET-OMat, relaxations of a supercell with an antisite pair (72 atoms, 1 defect position): 22 s on 16 vCPUs (Intel Xeon).", "r²SCAN relaxation in a fixed cell, 3 runs (72 atoms, 3×3×3 k-mesh, 4 steps): from 8.8 min to 65 min (spin-polarised) on 16 vCPUs (AMD EPYC), summing to 83 min.", "r²SCAN single point (72 atoms, 3×3×3 k-mesh, spin-polarised): 43 min on 16 vCPUs (AMD EPYC).", "r²SCAN single point, 2 runs (8 atoms): 18 s (1,458 k-points) and 54 s (243 k-points) on 4 vCPUs (AMD EPYC).", "r²SCAN single point (72 atoms, 162 k-points, spin-polarised): 1.8 h on 32 vCPUs (AMD EPYC).", "Together these used 92 vCPU-hours.", "Its runs, timed or not, include those on the perfect crystal."]}}